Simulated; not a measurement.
{"formula": "LiBaH3", "space_group": "Pm-3m", "property": "electronic permittivity and Born charges", "method": {"name": "HSE06 perturbation theory, with the ions held, on the structure from r²SCAN", "program": "dft", "known_error": "In our tests of HSE06 on 19 crystals without moments, the electronic permittivity was typically 2% from the measured one, and at worst 35% too low."}, "notes": ["The indices and the reflectance, at normal incidence, hold well below the gap and above the vibrations, and the polarisability is by Clausius and Mossotti's relation.", "Tensors have x along a and y in the plane of a and b, and a Born tensor is that of the atom at its site's listed position, with a row for each direction of the field.", "The structure's stability wasn't tested in HSE06.", "The remaining notes are on the crystal's structure and ground state.", "The gap in r²SCAN is typically 20 to 30% too narrow, by our tests."], "caution": "The crystal's structure or ground state is in some doubt; see the notes after the results.", "values": {"electronic_permittivity": 4.46, "refractive_index": 2.11, "principal_refractive_indices": [2.113, 2.113, 2.113], "birefringence": 0.0, "reflectance_below_the_gap": 0.128, "electronic_polarisability_Å3_per_formula_unit": 8.18, "electronic_permittivity_tensor": [[4.46, 0, 0], [0, 4.46, 0], [0, 0, 4.46]], "born_charges_e": [{"site": "Li", "mean": 0.9}, {"site": "Ba", "mean": 2.36}, {"site": "H", "mean": -1.09, "tensor": [[-0.92, 0, 0], [0, -1.17, 0], [0, 0, -1.17]]}]}, "structure": {"cell": {"a": 3.999}, "sites": [["Li", "1a", 0, 0, 0], ["Ba", "1b", 0.5, 0.5, 0.5], ["H", "3d", 0.5, 0, 0]], "relaxed_in": "r²SCAN", "starting_structure": "a calculated one from the Materials Project"}, "ground_state": {"method": "r²SCAN", "program": "dft", "energy_above_hull_meV_per_atom": 0, "magnetic_order": "none"}, "notes_on_the_results": {"notes": ["The remaining notes are on the crystal's structure and ground state.", "Learned potentials relaxed some other structures of this formula and put them higher, and DFT didn't calculate them, so one may still be lower."]}, "run_times": {"this_property": ["HSE06 single point (5 atoms, 54 k-points): 7 s on 16 vCPUs (AMD EPYC).", "HSE06 DFPT permittivity and Born charges with their ground state (5 atoms, 54 k-points, further k-points of its own for the field's response): 14 s on 16 vCPUs (AMD EPYC).", "Together these used 5.6 vCPU-minutes."]}}